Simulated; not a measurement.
{"material": "amorphous Al₆₁Si₃₄B₅ oxynitride with 42% N", "family": "silicate glasses and oxynitrides", "design": {"base": "Al", "second": "Si", "second_percent": 34, "third": "B", "third_percent": 5, "fourth": null, "fourth_percent": 0, "nitrogen": 42}, "nominal_atomic_percent": {"Al": 25.63, "B": 2.1, "N": 24.35, "O": 33.63, "Si": 14.28}, "method": "One cell of this glass, which learned potentials quenched from the melt and DFT then relaxed. One cell's values scatter about the glass's. Springs kept the hot anions from pairing. So fast a quench leaves more disorder than a real glass has, and the composition may really crystallise or unmix. VASP then calculated the cells in r²SCAN+rVV10 at one k-point, without spin. A cell counts as relaxed if no force is over 0.15 eV/Å. A learned potential proposes how the ions follow a strain or a field, and directions in which it slides are pinned. That can leave one cell's modulus a fifth too high. The moduli are Voigt's averages, an upper bound. Neighbours are counted within 1.32 times the cation's usual distance to its three nearest anions, and their means are over the cations. The mean bond length averages each kind of bond's median. The formation energy is from the elements' crystals and molecules, whose runs had their own cutoff and k-meshes, with no correction. The electrons' responses are plain r²SCAN's. The spectrum is of independent electrons on a finer mesh, with the empty bands raised by HSE06's shift. Tauc's line is fitted where α is 30,000 to 200,000 per cm, and no gap is given where it ends well below the cells' lowest transitions. The index is at 633 nm, from ε∞ in a finite field, with that spectrum's dispersion.", "check_against_measurements": {"summary": "Against measurements on dense films and bulk glasses of oxides and oxynitrides, this method's mean error, and its root-mean-square error in a change, were: density 1% low and 5% (45 cases); Young's modulus 18% low and 21% (29 cases); index 1% high and 3% (34 cases); dielectric constant κ 3% low and 37% (76 cases); Tauc gap 13% low and 23% (31 cases, and 1 with no value). Over amorphous materials of all sorts, they were 1% high and 2% for 50 bond lengths, and 1% high and 13% for 53 coordination numbers. No formation energy or thermal conductivity was compared.", "properties": {"density": {"bar": "met", "least_change_taken_as_resolved": "12%"}, "Young's modulus": {"bar": "missed, with an error in a change of 21% (23% among films), against a bar of 11% and 64% for predicting no change", "least_change_taken_as_resolved": "26%"}, "refractive index": {"bar": "missed, with an error in a change of 4.1% among films, against a bar of 3.5% and 19% for predicting no change", "least_change_taken_as_resolved": "7%"}, "dielectric constant κ": {"bar": "missed, with an error in a change of 37% (45% among films), against a bar of 15% and 90% for predicting no change", "least_change_taken_as_resolved": "45%"}, "Tauc gap": {"bar": "missed, with an error in a change of 23%, against a bar of 9% and 39% for predicting no change", "least_change_taken_as_resolved": "26%"}, "mean bond length": {"bar": "missed, with an error in a change of 2.7% among films, against a bar of 2% and 22% for predicting no change", "least_change_taken_as_resolved": "4%"}, "mean coordination number": {"bar": "missed, with an error in a change of 13% (15% among films), against a bar of 10% and 69% for predicting no change", "least_change_taken_as_resolved": "17%"}}}, "atoms_in_the_cell": {"Al": 26, "B": 2, "N": 24, "O": 34, "Si": 14}, "density_g_per_cm3": 2.966, "youngs_modulus_gpa": 181.656, "mean_coordination": 4.19, "mean_bond_length_angstrom": 1.783, "formation_energy_ev_per_atom": -2.272, "static_dielectric_constant": 7.32, "refractive_index": 1.797, "tauc_gap_ev": 5.225, "bulk_modulus_gpa": 131.714, "shear_modulus_gpa": 71.51, "electronic_dielectric_constant": 3.161, "hse06_gap_between_levels_at_gamma_ev": 4.726, "failures": [], "structure_from_the_learned_potential": {"cubic_cell_side_angstrom": 10.388, "positions_angstrom": {"Al": [[7.876, 6.147, 2.932], [7.252, 7.932, 5.365], [7.292, 2.287, 6.269], [4.3, 9.504, 4.991], [2.505, 7.711, 1.285], [3.607, 7.597, 8.752], [10.231, 1.141, 6.814], [0.088, 5.722, 2.163], [2.945, 2.752, 6.454], [4.873, 2.739, 8.284], [6.245, 9.496, 7.839], [4.019, 5.608, 6.404], [3.018, 1.658, 9.723], [3.383, 4.658, 9.018], [0.56, 3.486, 8.816], [9.955, 6.4, 5.156], [5.982, 8.006, 1.103], [7.853, 10.081, 10.156], [3.854, 10.054, 1.918], [1.304, 9.023, 9.077], [7.25, 5.367, 6.358], [3.314, 3.998, 3.869], [9.057, 7.91, 7.722], [7.929, 2.353, 9.051], [0.979, 6.311, 7.984], [8.603, 7.184, 10.259]], "B": [[5.9, 5.432, 1.857], [8.733, 5.093, 8.742]], "N": [[9.149, 3.778, 8.874], [3.504, 1.461, 7.852], [9.497, 6.325, 8.848], [7.784, 3.871, 5.554], [8.286, 8.406, 3.991], [1.228, 2.272, 10.118], [0.541, 7.865, 4.794], [9.039, 7.052, 1.647], [7.334, 9.245, 1.301], [2.684, 9.571, 5.948], [5.498, 2.574, 2.417], [9.923, 9.652, 2.689], [4.138, 5.554, 4.534], [7.121, 4.772, 1.952], [0.58, 8.143, 7.564], [10.325, 10.165, 5.613], [9.395, 5.34, 3.747], [4.085, 3.182, 9.975], [3.91, 4.039, 7.349], [0.997, 2.691, 7.093], [0.728, 9.879, 0.218], [5.948, 6.792, 2.472], [2.815, 3.348, 2.167], [4.542, 0.125, 3.521]], "O": [[6.763, 6.927, 10.156], [2.222, 9.286, 2.251], [1.622, 6.494, 2.059], [4.005, 2.527, 4.794], [2.876, 6.645, 7.38], [0.38, 5.331, 6.392], [0.594, 0.34, 8.285], [7.322, 5.364, 8.319], [6.847, 6.208, 4.682], [1.622, 4.907, 8.963], [8.682, 8.723, 9.317], [6.389, 1.492, 4.991], [4.497, 6.019, 9.327], [6.608, 0.215, 9.081], [8.265, 2.734, 2.984], [8.554, 6.748, 6.272], [5.011, 10.015, 6.669], [7.538, 8.794, 6.906], [2.173, 7.56, 9.893], [10.127, 3.004, 4.786], [9.017, 1.069, 9.93], [5.368, 8.074, 4.875], [7.197, 2.574, 0.322], [0.981, 1.389, 2.197], [5.376, 8.062, 8.495], [6.52, 2.661, 7.876], [4.708, 4.951, 1.421], [5.683, 6.15, 6.971], [3.068, 9.34, 8.572], [4.247, 8.414, 1.127], [2.102, 3.925, 5.154], [0.243, 4.048, 1.578], [3.588, 0.714, 0.614], [8.582, 1.522, 7.226]], "Si": [[4.306, 3.329, 1.338], [1.092, 8.906, 6.04], [9.849, 9.156, 4.326], [6.0, 6.448, 8.69], [0.656, 3.783, 5.859], [3.475, 10.26, 7.282], [0.881, 10.182, 1.87], [0.234, 0.865, 9.802], [8.582, 8.659, 2.293], [7.111, 3.074, 1.847], [5.33, 6.603, 4.057], [8.774, 3.736, 4.187], [1.306, 2.85, 1.515], [5.186, 1.654, 3.908]]}}, "structure_relaxed_by_dft": {"cubic_cell_side_angstrom": 10.377, "positions_angstrom": {"Al": [[7.861, 6.142, 2.938], [7.238, 7.919, 5.366], [7.285, 2.273, 6.263], [4.3, 9.497, 4.988], [2.499, 7.698, 1.277], [3.605, 7.598, 8.756], [10.226, 1.14, 6.807], [0.081, 5.719, 2.162], [2.952, 2.746, 6.436], [4.866, 2.742, 8.274], [6.239, 9.494, 7.829], [4.006, 5.614, 6.394], [3.015, 1.65, 9.712], [3.38, 4.66, 9.014], [0.56, 3.486, 8.806], [9.949, 6.387, 5.16], [5.974, 7.996, 1.093], [7.837, 10.09, 10.147], [3.851, 10.035, 1.907], [1.292, 9.021, 9.063], [7.242, 5.362, 6.353], [3.312, 3.991, 3.861], [9.045, 7.906, 7.719], [7.919, 2.355, 9.034], [0.987, 6.316, 7.989], [8.597, 7.192, 10.253]], "B": [[5.908, 5.422, 1.844], [8.737, 5.087, 8.742]], "N": [[9.143, 3.772, 8.869], [3.497, 1.466, 7.845], [9.494, 6.324, 8.853], [7.768, 3.861, 5.544], [8.265, 8.41, 3.99], [1.229, 2.271, 10.115], [0.536, 7.856, 4.787], [9.036, 7.048, 1.652], [7.322, 9.238, 1.292], [2.684, 9.562, 5.941], [5.496, 2.57, 2.416], [9.908, 9.646, 2.69], [4.128, 5.55, 4.524], [7.127, 4.762, 1.948], [0.575, 8.136, 7.553], [10.328, 10.163, 5.606], [9.387, 5.332, 3.747], [4.08, 3.18, 9.961], [3.907, 4.042, 7.34], [1.001, 2.687, 7.093], [0.722, 9.868, 0.224], [5.957, 6.786, 2.466], [2.814, 3.341, 2.163], [4.54, 0.115, 3.508]], "O": [[6.762, 6.919, 10.149], [2.222, 9.268, 2.25], [1.631, 6.464, 2.048], [3.999, 2.514, 4.787], [2.869, 6.645, 7.379], [0.382, 5.325, 6.4], [0.599, 0.341, 8.283], [7.314, 5.363, 8.304], [6.839, 6.196, 4.676], [1.622, 4.903, 8.958], [8.664, 8.729, 9.306], [6.381, 1.476, 4.991], [4.491, 6.018, 9.326], [6.594, 0.233, 9.067], [8.262, 2.717, 2.977], [8.547, 6.737, 6.27], [5.007, 10.01, 6.662], [7.53, 8.779, 6.903], [2.159, 7.554, 9.881], [10.117, 2.994, 4.782], [9.007, 1.078, 9.921], [5.357, 8.064, 4.867], [7.178, 2.57, 0.311], [0.987, 1.388, 2.2], [5.374, 8.06, 8.487], [6.514, 2.668, 7.864], [4.713, 4.939, 1.423], [5.673, 6.152, 6.959], [3.059, 9.334, 8.562], [4.238, 8.394, 1.11], [2.101, 3.92, 5.145], [0.236, 4.045, 1.581], [3.603, 0.706, 0.602], [8.576, 1.519, 7.228]], "Si": [[4.302, 3.32, 1.33], [1.093, 8.892, 6.032], [9.831, 9.154, 4.326], [5.998, 6.44, 8.684], [0.658, 3.775, 5.856], [3.467, 10.257, 7.274], [0.878, 10.171, 1.875], [0.234, 0.864, 9.804], [8.564, 8.658, 2.294], [7.107, 3.066, 1.841], [5.323, 6.595, 4.046], [8.765, 3.726, 4.18], [1.306, 2.85, 1.516], [5.183, 1.641, 3.896]]}}, "run_times": ["melt and quench on the learned potential PET-MAD-S 1.6 (with VASP's single points, to correct its pressure), 6 runs (100 atoms): 5,356 to 6,555 s each on 4 vCPUs (AMD EPYC).", "r²SCAN+rVV10 relaxation in VASP, 6 runs (100 atoms): 249 to 1,486 s each on 16 vCPUs (AMD EPYC, Intel Xeon).", "r²SCAN response to a field in VASP, 4 runs (100 atoms): 578 to 1,722 s each on 16 vCPUs (AMD EPYC).", "r²SCAN+rVV10 force constants in VASP, 4 runs (100 atoms): 365 to 600 s each on 16 vCPUs (AMD EPYC, Intel Xeon).", "r²SCAN+rVV10 elastic constants in VASP, 6 runs (100 atoms): 462 to 974 s each on 16 vCPUs (AMD EPYC, Intel Xeon).", "HSE06 levels in VASP, 4 runs (100 atoms): 71 to 133 s each on 16 vCPUs (AMD EPYC, Intel Xeon).", "r²SCAN optical spectrum in VASP, 4 runs (100 atoms): 363 to 452 s each on 16 vCPUs (AMD EPYC)."]}